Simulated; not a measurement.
{"formula": "Mg30NiCrO32", "space_group": "P4/mmm", "property": "band gap", "method": {"name": "HSE06, without phonons or spin–orbit coupling", "program": "dft", "known_error": "In our tests on 44 magnetic insulators of 3d metals, HSE06 missed the measured gap, mostly an edge of absorption, by 0.7 eV on average, and was usually too wide."}, "notes": ["Whether the gap is direct is left open, since the calculated cell is nearly 32 copies of a smaller one, whose bands it folds together.", "The remaining notes are on the crystal's structure and ground state.", "r²SCAN+U can choose the wrong magnetic order, or give one to a crystal that really has none."], "caution": "The crystal's structure or ground state is in some doubt; see the notes after the results.", "values": {"band_gap_eV": 2.4, "gap_type": null, "least_direct_gap_eV": null, "sizes_of_the_largest_moments_within_atomic_spheres_μB": {"Cr": 3.18, "Ni": 1.71}}, "structure": {"cell": {"a": 8.396, "c": 8.473}, "sites": [["Mg", "1a", 0, 0, 0], ["Mg", "1c", 0.5, 0.5, 0], ["Mg", "2e", 0, 0.5, 0.5], ["Mg", "2f", 0, 0.5, 0], ["Mg", "4j", 0.2498, 0.2498, 0], ["Mg", "4k", 0.249, 0.249, 0.5], ["Mg", "8s", 0.2497, 0, 0.2504], ["Mg", "8t", 0.2507, 0.5, 0.248], ["Ni", "1b", 0, 0, 0.5], ["Cr", "1d", 0.5, 0.5, 0.5], ["O", "2g", 0, 0, 0.2493], ["O", "2h", 0.5, 0.5, 0.2346], ["O", "4i", 0, 0.5, 0.2511], ["O", "4l", 0.2494, 0, 0], ["O", "4m", 0.2513, 0, 0.5], ["O", "4n", 0.2471, 0.5, 0], ["O", "4o", 0.2498, 0.5, 0.5], ["O", "8r", 0.2499, 0.2499, 0.2507]], "relaxed_in": "r²SCAN+U (U = 2.4 eV on Ni and 1 eV on Cr)", "starting_structure": "a calculated one from the Materials Project"}, "ground_state": {"method": "r²SCAN+U", "program": "dft", "energy_above_hull_meV_per_atom": 31, "band_gap_eV": 0.83, "magnetic_order": "ferromagnetic", "kind_of_order_is_decided_in_this_method": false}, "notes_on_the_results": {"notes": ["The remaining notes are on the crystal's structure and ground state.", "The lowest calculated mixture of competing phases rests on the fitted energy of Ni, with which that metal's compounds are usually off by 0.1 eV for each of its atoms, and seldom by over 0.3. Alloys and other metal-rich compounds of Ni are left out in r²SCAN+U, and one of them might lower the mixture.", "The magnetic order is undecided, since the lowest states are too close to rank with confidence."]}, "run_times": {"this_property": ["HSE06 single point with band energies (64 atoms, 8 k-points, bands at 3 k-points, spin-polarised): 2.0 min on 32 vCPUs (AMD EPYC)."]}}